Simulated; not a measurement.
{"material": "amorphous Hf₅₆Sc₂₅Si₁₁Al₈ oxide", "family": "amorphous high-κ oxides", "design": {"base": "Hf", "second": "Sc", "second_percent": 25, "third": "Al", "third_percent": 8, "fourth": "Si", "fourth_percent": 11, "nitrogen": 0}, "nominal_atomic_percent": {"Al": 2.82, "Hf": 19.75, "O": 64.73, "Sc": 8.82, "Si": 3.88}, "method": "One cell of this glass, which learned potentials quenched from the melt and DFT then relaxed. One cell's values scatter about the glass's. Springs kept the hot anions from pairing. So fast a quench leaves more disorder than a real glass has, and the composition may really crystallise or unmix. VASP then calculated the cells in r²SCAN+rVV10 at one k-point, without spin. A cell counts as relaxed if no force is over 0.15 eV/Å. A learned potential proposes how the ions follow a strain or a field, and directions in which it slides are pinned. That can leave one cell's modulus a fifth too high. The moduli are Voigt's averages, an upper bound. Neighbours are counted within 1.32 times the cation's usual distance to its three nearest anions, and their means are over the cations. The mean bond length averages each kind of bond's median. The formation energy is from the elements' crystals and molecules, whose runs had their own cutoff and k-meshes, with no correction. The electrons' responses are plain r²SCAN's. The spectrum is of independent electrons on a finer mesh, with the empty bands raised by HSE06's shift. Tauc's line is fitted where α is 30,000 to 200,000 per cm, and no gap is given where it ends well below the cells' lowest transitions. The index is at 633 nm, from ε∞ in a finite field, with that spectrum's dispersion.", "check_against_measurements": {"summary": "Against measurements on dense films and bulk glasses of oxides and oxynitrides, this method's mean error, and its root-mean-square error in a change, were: density 1% low and 5% (45 cases); Young's modulus 18% low and 21% (29 cases); index 1% high and 3% (34 cases); dielectric constant κ 3% low and 37% (76 cases); Tauc gap 13% low and 23% (31 cases, and 1 with no value). Over amorphous materials of all sorts, they were 1% high and 2% for 50 bond lengths, and 1% high and 13% for 53 coordination numbers. No formation energy or thermal conductivity was compared.", "properties": {"density": {"bar": "met", "least_change_taken_as_resolved": "12%"}, "Young's modulus": {"bar": "missed, with an error in a change of 21% (23% among films), against a bar of 11% and 64% for predicting no change", "least_change_taken_as_resolved": "26%"}, "refractive index": {"bar": "missed, with an error in a change of 4.1% among films, against a bar of 3.5% and 19% for predicting no change", "least_change_taken_as_resolved": "7%"}, "dielectric constant κ": {"bar": "missed, with an error in a change of 37% (45% among films), against a bar of 15% and 90% for predicting no change", "least_change_taken_as_resolved": "57%"}, "Tauc gap": {"bar": "missed, with an error in a change of 23%, against a bar of 9% and 39% for predicting no change", "least_change_taken_as_resolved": "26%"}, "mean bond length": {"bar": "missed, with an error in a change of 2.7% among films, against a bar of 2% and 22% for predicting no change", "least_change_taken_as_resolved": "4%"}, "mean coordination number": {"bar": "missed, with an error in a change of 13% (15% among films), against a bar of 10% and 69% for predicting no change", "least_change_taken_as_resolved": "17%"}}}, "atoms_in_the_cell": {"Al": 3, "Hf": 20, "O": 66, "Sc": 9, "Si": 4}, "density_g_per_cm3": 7.176, "youngs_modulus_gpa": 131.632, "mean_coordination": 5.972, "mean_bond_length_angstrom": 2.046, "formation_energy_ev_per_atom": -3.615, "bulk_modulus_gpa": 122.297, "shear_modulus_gpa": 49.838, "failures": [], "structure_from_the_learned_potential": {"cubic_cell_side_angstrom": 10.682, "positions_angstrom": {"Al": [[4.519, 4.752, 4.854], [9.157, 10.597, 6.623], [6.014, 7.827, 4.663]], "Hf": [[7.653, 5.094, 4.477], [5.728, 5.778, 1.881], [0.404, 7.592, 0.972], [2.536, 0.416, 1.774], [9.188, 7.908, 5.179], [9.293, 4.17, 1.629], [0.346, 2.61, 7.403], [4.999, 2.502, 2.811], [2.196, 4.055, 2.32], [8.691, 1.608, 9.478], [3.246, 6.155, 10.626], [2.929, 7.162, 3.365], [9.909, 10.354, 2.367], [5.835, 8.075, 9.888], [1.157, 9.742, 5.18], [6.375, 2.24, 6.589], [5.759, 10.038, 1.803], [4.96, 5.298, 7.593], [1.109, 5.69, 5.421], [9.196, 8.522, 8.874]], "O": [[5.865, 4.394, 3.65], [6.594, 4.62, 8.456], [6.762, 1.823, 8.753], [2.354, 7.544, 1.443], [3.126, 10.595, 8.531], [5.822, 6.027, 5.573], [6.393, 10.006, 10.55], [7.652, 7.211, 3.926], [9.116, 3.066, 8.017], [2.103, 4.464, 0.362], [2.622, 9.076, 3.927], [10.258, 5.79, 1.123], [9.061, 1.357, 3.173], [4.767, 8.72, 5.835], [5.768, 9.565, 8.241], [5.797, 1.667, 4.659], [6.44, 1.192, 2.149], [0.026, 1.338, 9.006], [6.039, 9.578, 3.888], [7.744, 0.807, 6.027], [3.753, 7.957, 9.76], [5.334, 6.011, 10.569], [3.685, 5.555, 1.959], [4.934, 7.135, 3.384], [3.555, 4.916, 8.937], [9.105, 5.924, 5.828], [1.323, 6.801, 9.774], [3.487, 3.588, 3.886], [2.62, 0.511, 5.766], [5.636, 3.747, 1.288], [4.039, 10.331, 0.678], [6.25, 7.874, 1.293], [4.739, 1.035, 6.997], [7.754, 5.556, 2.011], [9.036, 3.945, 3.639], [0.51, 9.508, 9.385], [7.526, 7.575, 9.013], [0.894, 9.879, 1.111], [9.774, 6.259, 8.556], [9.334, 8.269, 0.193], [1.421, 5.668, 3.368], [4.807, 3.742, 6.338], [9.71, 8.857, 6.892], [5.305, 7.214, 7.879], [10.571, 0.986, 6.187], [4.481, 2.349, 9.794], [1.851, 8.96, 6.777], [8.667, 10.478, 8.423], [8.275, 3.174, 0.121], [10.112, 8.218, 2.661], [0.505, 3.719, 5.658], [0.496, 7.593, 4.971], [4.123, 0.496, 3.071], [2.358, 2.272, 7.735], [3.208, 2.358, 1.699], [1.748, 1.214, 0.006], [9.688, 0.574, 0.39], [7.177, 8.334, 6.151], [7.97, 9.734, 2.289], [0.791, 4.169, 8.772], [0.368, 3.189, 2.306], [9.532, 9.872, 4.634], [7.535, 3.812, 6.019], [3.142, 5.931, 5.198], [0.932, 0.565, 3.391], [1.427, 6.209, 7.304]], "Sc": [[2.614, 3.028, 9.753], [6.145, 3.44, 10.104], [8.422, 4.928, 7.585], [10.488, 2.323, 4.085], [2.24, 8.739, 8.606], [5.059, 0.424, 9.41], [7.452, 0.486, 3.966], [8.223, 7.733, 1.882], [4.443, 10.555, 4.918]], "Si": [[0.471, 0.238, 10.287], [3.134, 0.925, 7.259], [5.822, 8.514, 7.051], [0.651, 5.782, 8.645]]}}, "structure_relaxed_by_dft": {"cubic_cell_side_angstrom": 10.652, "positions_angstrom": {"Al": [[4.483, 4.738, 4.845], [9.136, 10.546, 6.575], [5.999, 7.802, 4.654]], "Hf": [[7.632, 5.09, 4.452], [5.69, 5.768, 1.898], [0.408, 7.574, 0.97], [2.531, 0.394, 1.783], [9.206, 7.904, 5.07], [9.257, 4.146, 1.62], [0.349, 2.589, 7.382], [4.984, 2.491, 2.81], [2.184, 4.038, 2.331], [8.654, 1.592, 9.444], [3.236, 6.133, 10.622], [2.891, 7.155, 3.427], [9.857, 10.325, 2.34], [5.82, 8.046, 9.865], [1.163, 9.756, 5.173], [6.365, 2.252, 6.585], [5.758, 10.004, 1.798], [4.917, 5.294, 7.561], [0.992, 5.671, 5.403], [9.19, 8.484, 8.816]], "O": [[5.844, 4.386, 3.652], [6.563, 4.606, 8.41], [6.741, 1.821, 8.729], [2.335, 7.507, 1.478], [3.118, 10.571, 8.522], [5.813, 6.017, 5.563], [6.399, 9.984, 10.519], [7.62, 7.188, 3.904], [9.085, 3.055, 7.989], [2.08, 4.46, 0.377], [2.663, 9.117, 3.905], [10.2, 5.781, 1.12], [9.024, 1.358, 3.135], [4.756, 8.688, 5.827], [5.76, 9.54, 8.224], [5.782, 1.666, 4.661], [6.431, 1.194, 2.146], [0.024, 1.33, 8.983], [6.026, 9.552, 3.887], [7.742, 0.836, 6.017], [3.745, 7.926, 9.754], [5.326, 5.98, 10.549], [3.655, 5.54, 1.993], [4.9, 7.134, 3.39], [3.538, 4.901, 8.931], [9.228, 5.908, 5.731], [1.317, 6.775, 9.759], [3.474, 3.564, 3.888], [2.63, 0.538, 5.753], [5.597, 3.747, 1.295], [4.032, 10.279, 0.674], [6.219, 7.85, 1.298], [4.746, 1.046, 7.019], [7.718, 5.529, 2.013], [8.991, 3.911, 3.623], [0.509, 9.469, 9.346], [7.513, 7.537, 8.99], [0.884, 9.825, 1.102], [9.756, 6.256, 8.504], [9.316, 8.259, 0.18], [1.372, 5.628, 3.385], [4.8, 3.727, 6.317], [9.708, 8.81, 6.822], [5.294, 7.197, 7.872], [10.576, 0.947, 6.172], [4.471, 2.344, 9.79], [1.877, 8.96, 6.757], [8.653, 10.432, 8.374], [8.241, 3.156, 0.115], [10.044, 8.177, 2.684], [0.471, 3.681, 5.638], [0.575, 7.632, 4.908], [4.13, 0.505, 3.055], [2.355, 2.277, 7.731], [3.188, 2.345, 1.694], [1.739, 1.198, 0.021], [9.651, 0.559, 0.382], [7.18, 8.308, 6.127], [7.934, 9.691, 2.265], [0.781, 4.152, 8.753], [0.352, 3.171, 2.287], [9.467, 9.884, 4.611], [7.531, 3.839, 6.008], [3.108, 5.907, 5.184], [0.92, 0.56, 3.374], [1.445, 6.19, 7.269]], "Sc": [[2.602, 3.014, 9.755], [6.124, 3.455, 10.086], [8.401, 4.916, 7.566], [10.448, 2.312, 4.067], [2.257, 8.713, 8.577], [5.051, 0.426, 9.387], [7.431, 0.489, 3.969], [8.196, 7.682, 1.834], [4.428, 10.514, 4.89]], "Si": [[0.469, 0.227, 10.252], [3.138, 0.936, 7.251], [5.825, 8.489, 7.035], [0.663, 5.764, 8.611]]}}, "run_times": ["melt and quench on the learned potential PET-MAD-S 1.6 (with VASP's single points, to correct its pressure), 6 runs (102 atoms): 6,053 to 8,223 s each on 4 vCPUs (AMD EPYC).", "r²SCAN+rVV10 relaxation in VASP, 6 runs (102 atoms): 467 to 1,514 s each on 16 vCPUs (AMD EPYC, Intel Xeon).", "r²SCAN response to a field in VASP, 4 runs (102 atoms): 1,597 to 8,018 s each on 16 vCPUs (AMD EPYC, Intel Xeon).", "r²SCAN+rVV10 force constants in VASP, 4 runs (102 atoms): 983 to 1,136 s each on 16 vCPUs (AMD EPYC, Intel Xeon).", "r²SCAN+rVV10 elastic constants in VASP, 5 runs (102 atoms): 1,071 to 1,637 s each on 16 vCPUs (AMD EPYC).", "HSE06 levels in VASP, 4 runs (102 atoms): 271 to 306 s each on 16 vCPUs (AMD EPYC).", "r²SCAN optical spectrum in VASP, 4 runs (102 atoms): 584 to 1,031 s each on 16 vCPUs (AMD EPYC).", "r²SCAN+rVV10 elastic constants in VASP, with no result: 1,623 s on 16 vCPUs (AMD EPYC)."]}